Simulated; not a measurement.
{"series": "Mg in place of Rh at the grain boundaries of RhAl (CsCl type)", "what_changes": "the boundary", "about": "These values are gathered from the members' own records, and the series may have further members that aren't given here. A pair of members is compared in the methods that have both. The methods disagree on it if two put it in opposite orders, each by more than any stated margin, and it's otherwise too close to tell if one is within that margin. Signs are counted likewise. A percentage is null where the mean size is within the margin. Agreement between methods doesn't show that they're right.", "quantities": [{"quantity": "segregation energy, in eV: the guest's lowest form at the boundary less its lowest in the bulk, so negative where it's bound", "methods_and_checks": ["r²SCAN relaxations, from a learned potential's search, with the other methods as single points on those structures, scaled to their own lattices. They're at 0 K, with one guest in a small periodic cell. A guest is kept to its named sort of site, in the bulk too, though it may prefer another. In our tests on 6 cases in conducting compounds, twice the area moved the lowest segregation energy by 0.03 eV on average (3% of the mean size, and at most 0.05 eV), and the change in the work of separation by 0.02 eV on average (2% of the mean size, and at most 0.03 eV). Harder searches on other potentials found a form over 0.05 eV lower, in the bulk or at the boundary, in 1 of 20 random cases, and on the faces in 1 of 20. The wider cells were of NiAl, RuAl and TiN, the searches were in those, ZrN and TaN, and neither had a silicide or an antisite. Too few measurements could be compared to pass or fail our segregation energies in conducting compounds. Against the only one, a loosely measured free energy in NiAl, r²SCAN bound the guest too strongly, by 438% of the measured size."], "members": [{"member": "Σ3 (112)[1-10] symmetric tilt boundary", "r²SCAN": -1.13, "PBEsol": -1.08, "RPBE": -1.03}, {"member": "Σ5 (310)[001] symmetric tilt boundary", "r²SCAN": -1.66, "PBEsol": -1.65, "RPBE": -1.57}, {"member": "Σ3 (111)[1-10] symmetric tilt boundary", "r²SCAN": -1.44, "PBEsol": -1.46, "RPBE": -1.33}], "agreement": {"margin": 0.05, "all methods": {"on_each_member's_sign": {"agree": 3, "disagree": 0}, "on_each_pair's_order": {"agree": 3, "disagree": 0}}, "PBEsol against r²SCAN": {"on_each_member's_sign": {"agree": 3, "disagree": 0}, "on_each_pair's_order": {"agree": 3, "disagree": 0}, "mean_difference": 0.0133, "mean_absolute_difference_as_percent_of_the_mean_size": 1.9, "mean_absolute_difference_in_changes_between_members_as_percent_of_their_mean_size": 13.2}, "RPBE against r²SCAN": {"on_each_member's_sign": {"agree": 3, "disagree": 0}, "on_each_pair's_order": {"agree": 3, "disagree": 0}, "mean_difference": 0.1, "mean_absolute_difference_as_percent_of_the_mean_size": 7.1, "mean_absolute_difference_in_changes_between_members_as_percent_of_their_mean_size": 3.8}}}, {"quantity": "change in the ideal work of separation, in eV for each guest, when the boundary is parted into two free faces, with the guest in its lowest form on or just under either face", "methods_and_checks": ["r²SCAN relaxations, from a learned potential's search, with the other methods as single points on those structures, scaled to their own lattices. They're at 0 K, with one guest in a small periodic cell. A guest is kept to its named sort of site, in the bulk too, though it may prefer another. In our tests on 6 cases in conducting compounds, twice the area moved the lowest segregation energy by 0.03 eV on average (3% of the mean size, and at most 0.05 eV), and the change in the work of separation by 0.02 eV on average (2% of the mean size, and at most 0.03 eV). Harder searches on other potentials found a form over 0.05 eV lower, in the bulk or at the boundary, in 1 of 20 random cases, and on the faces in 1 of 20. The wider cells were of NiAl, RuAl and TiN, the searches were in those, ZrN and TaN, and neither had a silicide or an antisite. Too few measurements could be compared to pass or fail our changes to cohesion in conducting compounds. r²SCAN had the right sign for 0 of 2 guests that mechanical tests find to strengthen NiAl's boundaries, or for 2 of 2 with the guest left where the cut finds it. No other compound was checked."], "members": [{"member": "Σ3 (112)[1-10] symmetric tilt boundary", "r²SCAN": -1.75, "PBEsol": -1.93, "RPBE": -1.44}, {"member": "Σ5 (310)[001] symmetric tilt boundary", "r²SCAN": -2.2, "PBEsol": -2.34, "RPBE": -1.79}, {"member": "Σ3 (111)[1-10] symmetric tilt boundary", "note": "So its faces are metastable, and the value of a guest that disturbs them is unsure by up to about 0.3 eV. ", "r²SCAN": -2.07, "PBEsol": -2.21, "RPBE": -1.78}], "agreement": {"margin": 0.05, "all methods": {"on_each_member's_sign": {"agree": 3, "disagree": 0}, "on_each_pair's_order": {"agree": 2, "disagree": 0, "too_close_to_tell": 1}}, "PBEsol against r²SCAN": {"on_each_member's_sign": {"agree": 3, "disagree": 0}, "on_each_pair's_order": {"agree": 3, "disagree": 0}, "mean_difference": -0.153, "mean_absolute_difference_as_percent_of_the_mean_size": 7.6, "mean_absolute_difference_in_changes_between_members_as_percent_of_their_mean_size": 8.9}, "RPBE against r²SCAN": {"on_each_member's_sign": {"agree": 3, "disagree": 0}, "on_each_pair's_order": {"agree": 2, "disagree": 0, "too_close_to_tell": 1}, "mean_difference": 0.337, "mean_absolute_difference_as_percent_of_the_mean_size": 16.8, "mean_absolute_difference_in_changes_between_members_as_percent_of_their_mean_size": 26.7}}}]}